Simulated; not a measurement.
{"formula": "Na3Tl3VBr8", "space_group": "R-3m", "property": "effective masses", "method": {"name": "r²SCAN+U+rVV10 without spin–orbit coupling or phonons, as the bare bands' conductivity masses, averaged over each edge's carriers at 300 K", "program": "The DFT code and BoltzTraP2 26.3.1"}, "notes": ["A carrier's mass is the harmonic mean over directions.", "The distance to the next band is the least at one k-point, among the states within 0.1 eV of the edge.", "A density-of-states mass is that of one band with both spins which would hold as many carriers.", "Spin–orbit coupling on its heavy atoms can change the masses markedly.", "The moments are held in their order, which a real crystal may have lost at 300 K. Another order, even of nearly the same energy, can halve or double a heavy mass.", "These masses can depend strongly on the U, and with the same U two codes differed by a quarter in one of our tests. Real carriers in such a crystal may hop as small polarons, which are left out.", "Coordinates of k are in the reciprocal axes of the conventional cell.", "The remaining notes are on the crystal's structure and ground state.", "In our tests on five chlorides and bromides, the gap in r²SCAN with a U was up to 1.5 eV too narrow.", "With spin–orbit coupling a gap in r²SCAN+U+rVV10 is usually too narrow, so it needn't be nearer the real one than the gap without.", "r²SCAN+U+rVV10 can choose the wrong magnetic order, or give one to a crystal that really has none."], "caution": "Some of these results are doubtful; see the notes after them.", "structure": {"cell": {"a": 8.411, "c": 23.015}, "sites": [["Na", "9d", 0.5, 0, 0.5], ["Tl", "9e", 0.5, 0, 0], ["V", "3b", 0, 0, 0.5], ["Br", "6c", 0, 0, 0.2378], ["Br", "18h", 0.153, 0.847, 0.566]], "relaxed_in": "r²SCAN+U+rVV10 (U = 1 eV on V)", "starting_structure": "a calculated one from the Alexandria database"}, "values": {"electron_mass_mₑ": 0.6, "electron_masses_by_direction_mₑ": {"in the ab plane": 0.65, "along c": 0.53}, "electron_density_of_states_mass_mₑ": 0.53, "effective_density_of_conduction_states_at_300_K_per_cm3": 9.6e+18, "conduction_bottom_at": "Γ", "distance_to_the_next_conduction_band_of_its_spin_eV": 0.38, "distance_to_the_conduction_bottom_of_the_other_spin_eV": 0.01, "hole_mass_mₑ": 4.9, "hole_masses_by_direction_mₑ": {"in the ab plane": 6.0, "along c": 3.6}, "hole_density_of_states_mass_mₑ": 7.1, "effective_density_of_valence_states_at_300_K_per_cm3": 4.7e+20, "valence_top_at": "zone-boundary point k = (0.5, 0, 0.5)", "distance_to_the_next_valence_band_of_its_spin_eV": 0.0, "distance_to_the_valence_top_of_the_other_spin_eV": 0.73}, "ground_state": {"method": "r²SCAN+U+rVV10", "program": "dft", "energy_above_hull_meV_per_atom": 42, "magnetic_order": "ferromagnetic", "kind_of_order_is_decided_in_this_method": false}, "notes_on_the_results": {"notes": ["The remaining notes are on the crystal's structure and ground state.", "The magnetic order is undecided, since the lowest states are too close to rank with confidence. The spins lie 8.4 Å or more apart and hardly couple, so they would be paramagnetic at all but the lowest temperatures."], "on_the_method": {"known_error": "We have no test on magnets or on bands as narrow as its holes', whose masses depend strongly on the functional and the U, and whose real carriers often hop as small polarons."}}, "run_times": {"this_property": ["r²SCAN+U+rVV10 single point with band energies, 5 runs (15 atoms, 108 k-points, spin-polarised): from 25 s (bands at 19 k-points) to 64 s (bands at 320 k-points) on 16 vCPUs, summing to 3.2 min.", "BoltzTraP2, band interpolation and Boltzmann transport (15 atoms, 9 bands, 364 irreducible k-points): 3 s on 4 vCPUs (AMD EPYC).", "Together these used 51 vCPU-minutes."]}}